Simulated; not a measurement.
{"formula": "LaB3O6", "space_group": "C2/c", "property": "point defect", "of": {"defect": "N on O's site", "site": ["O", "8f", 0.1062, 0.1142, 0.7163]}, "method": {"name": "HSE06 supercell at one k-point, with the atoms held where r²SCAN left them after a search in PBEsol, and corrected for its size", "program": "VASP 6.6.1, with our DFT code for the band gap and the permittivities, and pydefect 0.10.1 for the correction", "known_error": "Only two deep acceptors' levels were checked, which were 0.06 and 0.13 eV deeper than measured."}, "notes": ["Only the nearest neighbours are listed, so longer bonds may be left out.", "The remaining notes are on the crystal's structure and ground state.", "The gap in r²SCAN is typically 20 to 30% too narrow, by our tests."], "caution": "Some of these results are doubtful; see the notes after them.", "values": {"host_band_gap_eV": 7.39, "stable_charges": null, "transition_levels": [{"charges": "+2/0", "above_valence_band_eV": null, "below_conduction_band_eV": null}, {"charges": "0/-1", "above_valence_band_eV": 2.57, "below_conduction_band_eV": 4.83}]}, "structure": {"cell": {"a": 9.943, "b": 8.177, "c": 6.515, "beta": 127.09}, "sites": [["La", "4e", 0, 0.1994, 0.25], ["B", "4e", 0, 0.7784, 0.25], ["B", "8f", 0.2264, 0.4304, 0.08], ["O", "8f", 0.1029, 0.3123, 0.9893], ["O", "8f", 0.1062, 0.1142, 0.7163], ["O", "8f", 0.2012, 0.4162, 0.4957]], "relaxed_in": "r²SCAN", "starting_structure": "a measured one from the Crystallography Open Database"}, "ground_state": {"method": "r²SCAN", "program": "our DFT code", "energy_above_hull_meV_per_atom": 7, "magnetic_order": "none"}, "notes_on_the_results": {"notes": ["Charges from +3 to −1 were calculated, in a supercell of 80 atoms whose images lie 9.9 Å apart. There, at one mean-value k-point, away from Γ, VASP relaxed 17 defect structures with PBEsol, and then, with r²SCAN, the best at each charge that the defect held. A relaxation stops, often at its first step in the second functional, once it is predicted to gain under 4 meV more in the first or 8 meV in the second, and that gain is counted. One that runs out of steps may have up to 50 meV left. The size correction (after Kumagai and Oba) uses a static permittivity of 8.1 to 9.5 by axis. Of three sites it is on the one that is lowest at a charge of −1, by 0.11 and 0.77 eV in PBEsol. Its other charges were started only there, and on another site its levels may differ.", "VASP then ran HSE06 on five of the defect's structures and on the perfect cell, with the atoms held. Those are the states that were stable in r²SCAN or might become so, and the hybrid hasn't tested any other charge. The valence-band top is the perfect cell's highest level, moved by r²SCAN's step from its k-point to the true top, and the gap of 7.4 eV is HSE06's by our DFT code.", "The study in r²SCAN has these doubts. The closed shell at a charge of +1 came out unstable beside a stable open one, from whose structure it wasn't started. So a lower form or spin of it may have been missed, and its energy and levels aren't settled. The hybrid ran only on its structures, so a level beside a charge of +1 isn't settled here either.", "As the Fermi level rises through the gap, the defect's charge seems to go from +2 to 0, then −1. (+2/0) isn't settled, and came out 1.23 eV above the valence-band top and 6.16 eV below the conduction-band bottom. It takes more than one electron at once, but there the charge +1 lies 0.08 eV higher, so near that a negative U isn't shown. (0/−1) lies 2.57 eV above the valence-band top and 4.83 eV below the conduction-band bottom.", "Counting from the valence-band top, the study from r²SCAN's energies, in the same gap, has (+2/0) at 1.09 eV; (0/−1) at 2.61 eV. Not all of that study's levels are settled.", "At a charge of −1, it has 2 B at 1.42 to 1.47 Å, where O had 2 B at 1.41 to 1.49 Å. At a charge of 0, with one unpaired electron and 74% of the atoms' spin on one N, it has 2 B at 1.44 to 1.52 Å, where O had 2 B at 1.41 to 1.49 Å. At a charge of +2, with one unpaired electron and 86% of the atoms' spin on one N and one O, it has 1 O at 1.40 Å and 2 B at 1.51 to 1.61 Å, where O had 2 B at 1.41 to 1.49 Å, and one O atom has moved 0.9 Å towards the defect's site.", "At a charge of +3, HSE06 leaves a force of 1.5 eV/Å, net of any in the perfect cell, on an atom of a localised state that misses being stable by 0.22 eV, so that state might gain up to some tenths of an eV by relaxing.", "Much of the conduction-band bottom lies on La, whose 4f levels r²SCAN misplaces, so the defect's levels are less sure than usual.", "HSE06 often makes so wide a gap too narrow, by a few tenths of an eV or, in the widest, by over 2 eV, so levels may lie further from one edge or both than is given, and one just inside the true gap may be missed.", "Another form of this crystal is 5 meV per atom lower, so this one may be unstable to a distortion that this supercell can't hold."]}, "run_times": {"this_property": ["Our DFT code, r²SCAN single point (20 atoms, 48 k-points): 12 s on 4 vCPUs (AMD EPYC).", "Our DFT code, HSE06 single point with band energies (20 atoms, 3×3×3 k-mesh, bands at 2 k-points): 50 s on 16 vCPUs (AMD EPYC).", "Our DFT code, r²SCAN single point with band energies (20 atoms, 100 k-points, bands at 4 k-points): 13 s on 4 vCPUs (AMD EPYC).", "Our DFT code, r²SCAN DFPT Γ-point phonons, permittivity and Born charges with their ground state (20 atoms, 48 k-points, further k-points of its own for the field's response): 25 s on 16 vCPUs (AMD EPYC).", "pydefect, finite-size charge corrections, 23 runs: 2 to 3 s each on 4 vCPUs (AMD EPYC), summing to 57 s.", "Its runs, timed or not, include those on the perfect crystal, and the semilocal search for the defect's structures."]}}